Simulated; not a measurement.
{"formula": "Sn3N4", "space_group": "Fd-3m", "property": "the gap in a hybrid made for molecules, with unscreened exchange at long range", "method": {"name": "a long-range corrected hybrid, starting from the crystal as relaxed in r²SCAN", "program": "dft", "settings": {"hybrid": "LC-wPBE"}, "run_in": "LC-ωPBE", "as_run": ["The DFT code calculated the crystal as relaxed in r²SCAN, with no atom moved, in LC-ωPBE, which has no exact exchange at short range and 100% at long range, on PBE."], "in_general": "CAM-B3LYP (Yanai et al., 2004) and LC-ωPBE (Vydrov and Scuseria, 2006) lack a crystal's screening. Spin–orbit coupling and zero-point motion are left out. Allowing for those, in our tests CAM-B3LYP's gaps were 1 to 3 eV too wide in semiconductors and main-group oxides, and LC-ωPBE's 4 to 5, reaching 5 and 7 with partly filled d shells. CAM-B3LYP was within about 1 eV in alkali halides and alkaline-earth fluorides. The DFT code gives the levels and the moments. Our own scripts find the band edges, taking levels between the k-mesh's points from a like hybrid of shorter range."}, "notes": ["The DFT code calculated the crystal as relaxed in r²SCAN, with no atom moved, in LC-ωPBE, which has no exact exchange at short range and 100% at long range, on PBE."], "structure": {"origin_choice": 2, "cell": {"a": 9.037}, "sites": [["Sn", "8a", 0.125, 0.125, 0.125], ["Sn", "16d", 0.5, 0.5, 0.5], ["N", "32e", 0.259, 0.259, 0.259]], "relaxed_in": "r²SCAN", "starting_structure": "a calculated one from the Materials Project"}, "values": {"band_gap_by_LC-ωPBE_in_eV": 6.84}, "notes_on_the_results": {"notes": ["Band gap (LC-ωPBE): 6.84 eV, indirect, from a point near k = (0.62, 0.62, 0) to Γ. The least direct gap is 6.89 eV, at Γ. r²SCAN's own gap is 0.92 eV, and direct. Here k is in the reciprocal axes of the conventional cell."]}, "run_times": {"this_calculation": ["LC-ωPBE single point (14 atoms, 5×5×5 k-mesh): 29 s on 16 vCPUs (Intel Xeon).", "The DFT code, double-range-separated hybrid single point with band energies (14 atoms, 5×5×5 k-mesh, bands at 4 k-points): 51 s on 16 vCPUs (AMD EPYC).", "Together these used 21 vCPU-minutes."]}}